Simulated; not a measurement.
{"formula": "Mg14ZrNi", "space_group": "P-6m2", "property": "optical response and colour of a metal", "method": {"name": "r²SCAN", "program": "dft", "known_error": "In our tests on 21 metals, its reflectance near 633 nm missed the measured one by 4 percentage points in the median, but by 19 to 28 in copper, TiN and AuAl₂, and in an earlier test by 38 in VN."}, "notes": ["The spectrum is that of independent particles, without local fields or spin–orbit coupling. The free electrons' damping isn't calculated, but taken as 0.1 eV. The transitions between bands are smeared by 0.1 eV, and their lifetimes, which would smooth peaks and dips, are left out.", "A reflectance is a flat surface's at normal incidence, and the colour is that of its mirror reflection in daylight. They and ε are means over polarisations. The film is free-standing and has that mean ε, and the sunlight is AM1.5G. The sphere is far smaller than the wavelength, and a value for a range is a mean over photon energy. The dip is the lowest clear local minimum from 390 to 750 nm, and its place is only rough.", "The lowest plasmon is taken as the first energy at which ε₁ rises through zero with an ε₂ under 2, or under 5 if that zero is sharp. The strongest peak of energy loss can lie far higher. Over 8 eV ε₁ often grazes zero, so the plasmon can be many eV wide, and another zero could have counted. Its energy hasn't been tested against measurement."], "caution": "The crystal's structure or ground state is in some doubt; see the notes after the results.", "structure": {"cell": {"a": 6.284, "c": 9.931}, "sites": [["Mg", "2g", 0, 0, 0.2373], ["Mg", "3j", 0.8271, 0.1729, 0], ["Mg", "3k", 0.8367, 0.1633, 0.5], ["Mg", "6n", 0.4919, 0.5081, 0.2627], ["Zr", "1c", "1/3", "2/3", 0], ["Ni", "1d", "1/3", "2/3", 0.5]], "relaxed_in": "r²SCAN", "starting_structure": "a calculated one from the Alexandria database"}, "values": {"unscreened_plasma_energy_of_free_electrons_eV": 3.58, "least_unscreened_plasma_energy_over_polarisations_eV": 2.29, "polarisation_of_plasmon_and_onset": "across c", "lowest_plasmon_eV": 11.65, "interband_onset_eV": null, "reflectance_percent": {"450 nm": 71, "550 nm": 73, "633 nm": 74, "650 nm": 74}, "permittivity_at_633_nm": {"ε1": -19, "ε2": 21}, "dip_in_reflectance": {"wavelength_nm": 460, "reflectance_percent": 70}, "interband_ε2": {"0.5 eV": 123, "0.75 eV": 84, "1 eV": 76, "1.25 eV": 49, "1.5 eV": 34, "2 eV": 20, "3 eV": 9.5, "5 eV": 2.0}, "plasmonic_quality_−ε1/ε2_at_633_nm": 0.88, "colour_CIELAB": {"L*": 88, "a*": 1, "b*": 1, "C*": 1}, "sunlight_absorbed_by_an_opaque_piece_percent": 25, "daylight_through_a_10_nm_film_percent": 20, "width_of_hyperbolic_range_eV": 0.0, "absorption_of_a_small_sphere_in_water_um2_per_um3": {"400 to 700 nm": 12, "700 to 1350 nm": 2.7}, "mean_interband_ε2_from_800_to_2500_nm": 69}, "ground_state": {"method": "r²SCAN", "program": "dft", "energy_above_hull_meV_per_atom": 109, "magnetic_order": "none"}, "notes_on_the_results": {"notes": ["The free electrons' plasma energy is 3.58 eV (4.1 across c and 2.3 along c). The plasmon is given for light polarised across c, where the crystal conducts best. With the transitions between bands, the lowest plasmon lies at 11.65 eV, where that polarisation's ε₁ rises through zero and ε₂, with the free electrons' part, is 0.17.", "For light polarised across c, the ε₂ of the transitions between bands is already over 1 at 0.3 eV, the lowest energy that is looked at, so no onset is given. A clear window, in which it stays under 1 just above the plasmon, is looked for only where the plasmon lies under 5 eV.", "The absorption of a small sphere of it in water has no strong, clear peak between 0.5 and 5 eV, but rises to 189 μm² per μm³ by 5 eV. The sphere's plasmon needs ε₁ near −3.5 and a small ε₂.", "From 0.3 eV, the lowest energy that is looked at, to 0.94 eV, ε₁ is negative for one polarisation and positive for another. But to count as hyperbolic it has to be larger in size than ε₂ in both, and no such range is 0.05 eV wide. Within that stretch it comes nearest at 0.36 eV, where ε is −61 + 201i across c and 51 + 168i along c.", "The remaining notes are on the crystal's structure and ground state.", "Another structure of this formula, one from the Materials Project in space group Amm2, lies 10 meV per atom below the crystal."]}, "run_times": {"this_property": ["r²SCAN single point with independent-particle optics (16 atoms, 245 k-points, 198 bands, k·p interpolation between the k-points): 5.4 min on 4 vCPUs (Intel Xeon)."]}}